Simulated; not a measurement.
{"formula": "La2CoMnO6", "space_group": "R-3", "property": "electronic permittivity and Born charges", "method": {"name": "HSE06 perturbation theory, with the ions held, on the structure from r²SCAN+U (U = 2.3 eV on Co and 1.7 eV on Mn), in its magnetic order", "program": "dft", "known_error": "In our tests of HSE06 on 15 magnetic insulators, beside four in which it gave no value or didn't finish, the electronic permittivity was typically 6% from the measured one, and no crystal's mean error was much over 10%, except in two compounds of Eu, whose values were 20 and 51% too high."}, "notes": ["The indices and the reflectance, at normal incidence, hold well below the gap and above the vibrations, and the polarisability is by Clausius and Mossotti's relation. A single permittivity is a mean over directions, and the single index and the reflectance follow from the mean electronic permittivity. The principal indices are listed lowest first, and the birefringence is their spread.", "Tensors have x along a and y in the plane of a and b, and a Born tensor is that of the atom at its site's listed position, with a row for each direction of the field.", "The structure's stability wasn't tested in HSE06.", "The remaining notes are on the crystal's structure and ground state.", "In our tests on oxides, the gap in r²SCAN with a U missed measured ones by 0.5 eV on average, and was about as often too wide as too narrow.", "r²SCAN+U can choose the wrong magnetic order, or give one to a crystal that really has none."], "structure": {"cell": {"a": 5.541, "c": 13.311}, "sites": [["La", "6c", 0, 0, 0.2511], ["Co", "3a", 0, 0, 0], ["Mn", "3b", 0, 0, 0.5], ["O", "18f", 0.0142, 0.444, 0.2481]], "relaxed_in": "r²SCAN+U (U = 2.3 eV on Co and 1.7 eV on Mn)", "starting_structure": "a calculated one from the Open Quantum Materials Database"}, "values": {"electronic_permittivity": 5.93, "refractive_index": 2.44, "principal_refractive_indices": [2.405, 2.451, 2.451], "birefringence": 0.046, "reflectance_below_the_gap": 0.175, "electronic_polarisability_Å3_per_formula_unit": 17.5, "electronic_permittivity_tensor": [[6.01, 0, 0], [0, 6.01, 0], [0, 0, 5.78]], "born_charges_e": [{"site": "La", "mean": 4.29, "tensor": [[4.44, 0.25, 0], [-0.25, 4.44, 0], [0, 0, 3.99]]}, {"site": "Co", "mean": 2.54, "tensor": [[2.54, -0.06, 0], [0.06, 2.54, 0], [0, 0, 2.53]]}, {"site": "Mn", "mean": 4.18, "tensor": [[4.24, 0.11, 0], [-0.11, 4.24, 0], [0, 0, 4.06]]}, {"site": "O", "mean": -2.55, "tensor": [[-2.47, -0.55, 0.52], [-0.37, -2.75, 0.43], [0.45, 0.63, -2.43]]}]}, "measured": ["Measured on La2CoMnO6 (monoclinic ordered double perovskite, P21/c): electronic permittivity 4.9 (ceramic, 300 K, infrared reflectivity fit).", "Measured on La2CoMnO6 (monoclinic double perovskite, P21/c): electronic permittivity 3.84 (ceramic, 300 K, infrared reflectivity)."], "ground_state": {"method": "r²SCAN+U", "program": "dft", "energy_above_hull_meV_per_atom": 0, "magnetic_order": "ferromagnetic"}, "run_times": {"this_property": ["HSE06 single point (10 atoms, 50 k-points, spin-polarised): 54 s on 16 vCPUs (AMD EPYC).", "HSE06 DFPT permittivity and Born charges with their ground state, 2 runs (10 atoms, spin-polarised): 12 min (50 k-points) and 18 min (5×5×5 k-mesh) on 16 vCPUs.", "Together these used 8.1 vCPU-hours."]}}